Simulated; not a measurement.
{"what": "The passage of one Xe atom from the gas through hexagonal bilayer SiO₂ with no defect.", "series": ["Gases through hexagonal bilayer SiO₂ with no defect (the gas changes)", "Xe through openings in hexagonal bilayer SiO₂ (the opening changes)", "Xe through sheets with no defect (the sheet changes)"], "method": "Plane-wave PAW DFT in VASP 6.6.1, with Gaussian smearing of 0.01 eV, and a correction of the energy for the cell's dipole. Structures, and every value that names no other method, are from r²SCAN+rVV10 on Γ alone, at its own lattice constant. Structures, paths and vibrations are on quicker settings (450 eV, coarser grids and softer datasets), and the values under energies are single points at 500 eV. At each minimum and top the next lower total moment was tried too. So was the next higher, if the free guest and the empty sheet have that much, if moments were opposed, or if the gap for turning a spin was under 1.2 eV. Where a low-lying state had two or more unpaired electrons on separate atoms, one start with those opposed was tried as well. The values of HSE06+D3(BJ), rev-vdW-DF2, RPBE+D3(0) are single points at those structures, from r²SCAN+rVV10's lowest spin state and any of another total within 0.4 eV, and not their own minima or saddles. D3 is added by the library dftd3, with no three-body term. The periodic cell is neutral, with one guest, and the sheet free-standing, with no substrate or field. Spin is collinear, with no spin–orbit coupling. Energies are static, with no zero-point or thermal terms, except where they say so.", "search": "The learned potential PET-MAD-S 1.6 proposed the structures. It relaxed the gas from 36 random places and turns within the sheet, each at a fixed height and within 2.8 Å of the cell's middle, and from ten above it. From 3 of the lowest of those in which the gas and the sheet stayed whole, it pulled the gas out to both sides, which gave 3 whole ways through. r²SCAN+rVV10 followed the lowest from end to end, by our own optimiser: each image was relaxed across the path, with a spring to its proposed place, and the saddles of any highest humps were then converged with no spring. A saddle's order was tested only in the gas's own vibrations. Minima were relaxed in r²SCAN+rVV10 with every atom free and the cell fixed. No way was tried on which the gas comes out in pieces or changes atoms with the sheet, and reactions weren't searched for, so a lower route or minimum may exist.", "lab_check": "This kind missed four of its five marks against measurements, in r²SCAN+rVV10, one of them only for want of two rates. The barriers out of bilayer silica's cage for Ar, Kr and Xe are 1% under, 11% over and 22% over those that we infer from release temperatures on Ru (Zhong et al., Adv. Funct. Mater. 29, 1806583), so their rise from Ar to Xe is 57% too steep. Ten wells on graphene are 19% deeper in all than values scaled from graphite's, and neon's twice as deep. Three wells' heights are within 4%. Of twelve measured limits on rates through perfect sheets, ten are met, and for two we have no rate. We found no measured barrier for a known vacancy, boundary or hole, so those are unchecked.", "known_errors": "The search can miss a lower path or minimum. Eight random cases were searched again, harder and from another seed: seven gave the same within 2 meV, and one a top 16% higher. In cells 1.8 times as large, three cases on graphene and h-BN had tops and wells within 7%. The other functionals are at the main one's lattice constant, so part of their spread is strain. In graphene and h-BN, RPBE gains about 0.8 eV for each Å by which the sheet's bonds lengthen in all, which can be most of a low barrier, and rev-vdW-DF2 a third of that. On the chalcogenides that turns the relaxations' noise into up to 0.01 eV, or all of helium's well. ", "definitions": "Energies count from the free, relaxed gas and the empty sheet, unless they say otherwise. The path runs from above the sheet to below it. A height is that of the gas's centre of mass over the sheet's middle plane, as that lies about the opening. A well is a minimum in which the gas is whole, and none of its atoms lies within 1.2 times their covalent radii's sum of one of the sheet's. A minimum that fails that test counts as bonded, but for a noble gas's. The energy that is simply called the well's is that of the lowest before the path's first hump, or where the faces are alike, of any deeper one after its last, whose mirror image would come first. One within the opening is any between the first and last humps, and can lie outside the sheet. The contacts are the shortest, and the tightest for the atoms' covalent radii, and needn't be whole shells. An element's widening is the mean move, away from the gas and within the sheet's plane, of its atom that is nearest to the gas and any up to 0.3 Å further.", "empty_sheet": {"cell": "Si28O56", "lattice_constant_A": 5.261, "faces_are_alike": true, "widest_straight_channel_radius_to_the_nuclei_A": 2.61, "cell_moment_muB": 0, "gap_between_the_cells_levels_at_Γ_eV": {"r²SCAN+rVV10": 6.09, "HSE06+D3(BJ)": 7.34}}, "free_gas": {"moment_muB": 0}, "energies": {"top_over_the_free_gas_eV": {"r²SCAN+rVV10": 3.13, "HSE06+D3(BJ)": 3.05, "rev-vdW-DF2": 3.06, "RPBE+D3(0)": 3.56}, "well_over_the_free_gas_eV": {"r²SCAN+rVV10": -0.156, "HSE06+D3(BJ)": -0.21, "rev-vdW-DF2": -0.146, "RPBE+D3(0)": -0.163}, "well_within_the_opening_over_the_free_gas_eV": {"r²SCAN+rVV10": 0.87, "HSE06+D3(BJ)": 0.93, "rev-vdW-DF2": 0.95, "RPBE+D3(0)": 1.25}, "top_over_the_well_eV": {"r²SCAN+rVV10": 3.29, "HSE06+D3(BJ)": 3.26, "rev-vdW-DF2": 3.2, "RPBE+D3(0)": 3.72}, "top_over_the_well_within_the_opening_eV": {"r²SCAN+rVV10": 2.26, "HSE06+D3(BJ)": 2.13, "rev-vdW-DF2": 2.11, "RPBE+D3(0)": 2.31}}, "agreement": {"top_over_the_free_gas": "The 4 functionals span 0.51 eV (16% of r²SCAN+rVV10's value), and agree on the sign.", "well_over_the_free_gas": "The 4 functionals span 0.064 eV (41% of r²SCAN+rVV10's value), and agree on the sign."}, "the_gas's_vibrations_per_cm": {"about": "Harmonic, with the sheet held still, and negative where imaginary. Those under about 100 are within the noise.", "at_the_top": [175, 176], "along_the_path": -72}, "what_zero_point_energy_would_add_to_the_top_eV": 0.022, "rates": {"about": "Passages a second through one opening, from the gas at 1 bar, by harmonic transition-state theory with no tunnelling: the prefactor times exp(−top/kT). The prefactor has the ideal gas's free energy, and its vibrations and zero-point energy, free and at the top, with the sheet held still and soft or imaginary modes taken as at least 50 cm⁻¹. It counts one saddle, however many alike there are, and assumes that the opening is empty, so it's rough, by a factor of ten or more. A method whose rate would exceed that at which the gas arrives at the channel is left out.", "at_25_C": {"the_gas's_entropy_J_per_mol_K": 170, "log10_of_arrivals_per_s": 8.5, "log10_of_the_prefactor_per_s": 5.1, "log10_of_the_rate_per_s": {"r²SCAN+rVV10": -47.8, "HSE06+D3(BJ)": -46.4, "rev-vdW-DF2": -46.6, "RPBE+D3(0)": -55.0}, "spread_in_decades": 8.6}, "at_400_C": {"the_gas's_entropy_J_per_mol_K": 187, "log10_of_arrivals_per_s": 8.3, "log10_of_the_prefactor_per_s": 5.3, "log10_of_the_rate_per_s": {"r²SCAN+rVV10": -18.1, "HSE06+D3(BJ)": -17.5, "rev-vdW-DF2": -17.6, "RPBE+D3(0)": -21.3}, "spread_in_decades": 3.8}}, "well_before_the_top": {"height_A": 4.93, "closest_contacts_A": ["Xe to O 3.80", "Xe to O 3.81", "Xe to O 3.82", "Xe to O 3.84", "Xe to O 3.85", "Xe to O 3.86"], "bader_charge_e": 0.01, "largest_move_of_a_sheet_atom_A": 0.05, "cell_moment_muB": 0, "gap_between_the_cells_levels_at_Γ_eV": {"r²SCAN+rVV10": 6.1, "HSE06+D3(BJ)": 7.06}}, "well_within_the_opening": {"height_A": 0.0, "closest_contacts_A": ["Xe to O 3.16", "Xe to O 3.16", "Xe to O 3.16", "Xe to O 3.16", "Xe to O 3.16", "Xe to O 3.16", "Xe to Si 3.47", "Xe to Si 3.47", "Xe to Si 3.47", "Xe to Si 3.47", "Xe to Si 3.47", "Xe to Si 3.47"], "bader_charge_e": 0.05, "widening_A": {"O": 0.05, "Si": 0.03}, "largest_move_of_a_sheet_atom_A": 0.13, "cell_moment_muB": 0, "gap_between_the_cells_levels_at_Γ_eV": {"r²SCAN+rVV10": 6.21, "HSE06+D3(BJ)": 7.44}}, "top_of_the_path": {"height_A": 2.05, "closest_contacts_A": ["Xe to O 2.83", "Xe to O 2.83", "Xe to O 2.83", "Xe to O 2.83", "Xe to O 2.83", "Xe to O 2.83", "Xe to Si 3.13", "Xe to Si 3.13", "Xe to Si 3.13", "Xe to Si 3.13", "Xe to Si 3.13", "Xe to Si 3.13"], "bader_charge_e": 0.05, "widening_A": {"O": 0.2, "Si": 0.07}, "largest_move_of_a_sheet_atom_A": 0.22, "cell_moment_muB": 0, "gap_between_the_cells_levels_at_Γ_eV": {"r²SCAN+rVV10": 5.59, "HSE06+D3(BJ)": 6.58}, "energy_of_deforming_the_sheet_alone_eV": 0.77}, "path": {"about": "In r²SCAN+rVV10 on the quicker settings, with the smearing's entropy. Here energies count from the first image, in which the gas is already near the sheet, at about -0.15 eV from the free gas. The images include the saddles that were climbed. The others are only roughly relaxed, on springs, and can lie a few per cent over those. Of two humps that mirror each other only one was climbed. ", "images_height_A": [5.15, 4.6, 4.06, 3.52, 2.98, 2.43, 2.05, 1.35, 0.81, 0.27, -0.27, -0.81, -1.35, -1.89, -2.44, -2.98, -3.52, -4.06, -4.6, -5.15], "images_eV": [0.0, 0.02, 0.27, 0.97, 2.08, 3.06, 3.29, 2.67, 1.77, 1.12, 1.12, 1.77, 2.67, 3.25, 3.06, 2.08, 0.97, 0.27, 0.02, 0.0], "saddles": [{"height_A": 2.05, "eV": 3.29}]}, "structures": {"about": "Cartesian positions in Å, from r²SCAN+rVV10, of the guest and then of 24 of the sheet's atoms about its way.", "cell": [[13.154, 4.557, 0.0], [-10.523, 9.113, 0.0], [0.0, 0.0, 18.0]], "empty": ["Si 2.63 1.52 -1.61", "O 1.33 2.30 2.15", "O 1.30 2.26 -2.15", "O 2.61 0.00 2.15", "O 2.65 0.00 -2.15", "O -1.30 2.26 2.15", "O -1.33 2.30 -2.15", "Si -2.63 -1.52 1.61", "O -2.63 -1.52 0.00", "Si -2.63 -1.52 -1.61", "Si 0.00 -3.04 1.61", "Si 0.00 -3.04 -1.61", "O -1.30 -2.26 2.15", "O -1.33 -2.30 -2.15", "Si -2.63 1.52 1.61", "O -2.63 1.52 0.00", "Si -2.63 1.52 -1.61", "O -2.65 0.00 2.15", "O -2.61 0.00 -2.15", "Si 2.63 -1.52 1.61", "O 2.63 -1.52 0.00", "Si 2.63 -1.52 -1.61", "O 1.33 -2.30 2.15", "O 1.30 -2.26 -2.15"], "well_before_the_top": ["Xe 0.01 0.00 4.93", "Si 2.63 1.52 -1.61", "O 1.30 2.25 2.15", "O 1.29 2.24 -2.15", "O 2.66 0.00 2.15", "O 2.68 0.00 -2.15", "O -1.33 2.31 2.15", "O -1.34 2.32 -2.15", "Si -2.63 -1.52 1.61", "O -2.63 -1.52 0.00", "Si -2.63 -1.52 -1.61", "Si 0.00 -3.04 1.61", "Si 0.00 -3.04 -1.61", "O -1.33 -2.31 2.15", "O -1.34 -2.32 -2.15", "Si -2.63 1.52 1.61", "O -2.63 1.52 0.00", "Si -2.63 1.52 -1.61", "O -2.60 0.00 2.15", "O -2.58 0.00 -2.15", "Si 2.63 -1.52 1.61", "O 2.63 -1.52 0.00", "Si 2.63 -1.52 -1.61", "O 1.30 -2.25 2.15", "O 1.29 -2.24 -2.15"], "well_within_the_opening": ["Xe 0.00 0.00 0.00", "Si 2.65 1.54 -1.61", "O 1.32 2.30 2.11", "O 1.32 2.29 -2.11", "O 2.64 0.01 2.11", "O 2.65 0.01 -2.11", "O -1.33 2.29 2.11", "O -1.33 2.29 -2.11", "Si -2.65 -1.54 1.61", "O -2.74 -1.59 0.00", "Si -2.65 -1.54 -1.61", "Si 0.01 -3.07 1.61", "Si 0.01 -3.07 -1.61", "O -1.32 -2.29 2.12", "O -1.32 -2.30 -2.11", "Si -2.66 1.53 1.61", "O -2.74 1.58 0.00", "Si -2.66 1.53 -1.61", "O -2.65 -0.01 2.11", "O -2.64 -0.01 -2.11", "Si 2.66 -1.53 1.61", "O 2.74 -1.57 0.00", "Si 2.66 -1.53 -1.61", "O 1.33 -2.29 2.11", "O 1.33 -2.29 -2.11"], "top_of_the_path": ["Xe 0.00 0.00 2.06", "Si 2.63 1.53 -1.60", "O 1.39 2.47 2.14", "O 1.29 2.26 -2.13", "O 2.83 0.03 2.14", "O 2.65 0.01 -2.13", "O -1.44 2.44 2.14", "O -1.34 2.29 -2.13", "Si -2.67 -1.58 1.62", "O -2.63 -1.55 0.01", "Si -2.63 -1.53 -1.60", "Si 0.03 -3.10 1.62", "Si 0.01 -3.04 -1.60", "O -1.39 -2.47 2.14", "O -1.32 -2.30 -2.13", "Si -2.70 1.52 1.62", "O -2.66 1.51 0.01", "Si -2.64 1.51 -1.60", "O -2.83 -0.03 2.14", "O -2.60 -0.01 -2.13", "Si 2.70 -1.52 1.62", "O 2.66 -1.51 0.01", "Si 2.64 -1.51 -1.60", "O 1.44 -2.44 2.14", "O 1.31 -2.25 -2.13"]}, "run_times": ["r²SCAN+rVV10 relaxations of the perfect sheet's unit in VASP, at eight lattice constants (12 atoms): 2,775 s on 8 vCPUs (AMD EPYC).", "r²SCAN+rVV10 relaxation in VASP, with any trials of other spin states, 5 runs (84 to 85 atoms): 516 to 1,313 s each on 16 vCPUs (AMD EPYC).", "a search for resting places and paths, by the learned potential PET-MAD-S 1.6 (85 atoms): 250 s on 8 vCPUs (Intel Xeon).", "r²SCAN+rVV10 relaxation of one image across its path, in VASP, 20 runs (85 atoms): 149 to 515 s each on 16 vCPUs (AMD EPYC, Intel Xeon).", "r²SCAN+rVV10 search for a saddle in VASP, with the guest's vibrations and any trials of other spin states there (85 atoms): 651 s on 16 vCPUs (AMD EPYC).", "single points in VASP, with any trials of other spin states, by r²SCAN+rVV10, rev-vdW-DF2, RPBE+D3(0), 4 runs (84 to 85 atoms): 644 to 931 s each on 16 vCPUs (AMD EPYC, Intel Xeon).", "single points in VASP, with any trials of other spin states, by r²SCAN+rVV10, HSE06+D3(BJ), 4 runs (84 to 85 atoms): 429 to 628 s each on 32 vCPUs (AMD EPYC, Intel Xeon).", "single points in VASP, with any trials of other spin states, by r²SCAN+rVV10 (84 atoms): 362 s on 16 vCPUs (AMD EPYC).", "single points in VASP, with any trials of other spin states, by r²SCAN+rVV10, rev-vdW-DF2, RPBE+D3(0) (1 atoms): 162 s on 8 vCPUs (AMD EPYC).", "single points in VASP, with any trials of other spin states, by r²SCAN+rVV10, HSE06+D3(BJ) (1 atoms): 126 s on 8 vCPUs (Intel Xeon).", "single points in VASP, with any trials of other spin states, by r²SCAN+rVV10 (1 atoms): 55 s on 8 vCPUs (AMD EPYC)."]}